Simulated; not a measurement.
{"formula": "Sc5Pd2Al4", "space_group": "Pbam", "property": "relaxed structure and formation energy", "method": {"name": "r²SCAN", "program": "dft", "known_error": "On alloys and other crystals with few anions or none in our tests, it missed measured formation enthalpies by 0.05 eV per atom and volumes by 1.5% on average. Its competing phases and elements may have used any of our builds. Put on one zero, their energies agreed within 0.13 meV per atom in nine of ten, but about one magnetic run in fifty ended in another state."}, "notes": ["A learned potential took the relaxation's first steps, and DFT finished it. No distortion of lower symmetry was looked for, except any that an order of spins or orbitals brings, so the crystal may be unstable against one.", "The hull is built from a list of measured and predicted phases of these elements, in the same method. Most of those were relaxed by a learned potential and then loosely by DFT, which in a few left the potential's cell as it was.", "In our tests the cohesive energies of 22 transition metals missed by 0.4 eV per atom on average, and a compound carries its elements' errors in proportion.", "The states at the Fermi level are averaged over about 0.1 eV.", "A label such as Sc1 counts that element's sites, in the structure's order.", "The formation energy is relative to hcp Sc (ferromagnetic in r²SCAN, unlike the real metal; the moments lower that metal by about 40 meV per Sc atom), fcc Pd (ferromagnetic in r²SCAN, unlike the real metal; the moments lower that metal by about 10 meV per Pd atom) and fcc Al.", "Our list of phases has no other structure of this formula, so none was compared.", "This is the lowest state found from seven collinear starts."], "values": {"formation_energy_eV_per_atom": -0.689, "energy_above_hull_meV_per_atom": 3, "cohesive_energy_eV_per_atom": 4.57, "band_gap_eV": 0.0, "states_at_fermi_level_per_eV_per_atom": 0.6, "unenhanced_sommerfeld_coefficient_mJ_per_K2_per_mol_of_atoms": 1.41, "density_g_per_cm3": 4.37, "volume_Å3_per_atom": 18.85, "magnetic_order": "none", "dimensions_of_bonding": 3, "is_polar": false, "nearest_neighbours_Å": {"Sc–Pd": 2.68, "Pd–Al": 2.75, "Sc–Al": 2.96}, "neighbours": {"Sc1": "8 Al (4 at 2.96 and 4 at 3.07 Å) and 4 Sc (2 at 3.08 and 2 at 3.29 Å) [cuboctahedron]", "Sc2": "2 Pd at 2.68 Å (76° apart), 6 Al (2 at 2.98, 2 at 3.04 and 2 at 3.05 Å) and 5 Sc at 3.08 to 3.61 Å", "Sc3": "4 Pd (2 at 2.72 and 2 at 2.73 Å), 6 Al (2 at 3.01, 2 at 3.09 and 2 at 3.11 Å) and 3 Sc (2 at 3.29 and 1 at 3.61 Å)", "Pd": "6 Sc (2 at 2.68, 2 at 2.72 and 2 at 2.73 Å) and 3 Al (1 at 2.75, 1 at 2.77 and 1 at 3.03 Å)", "Al1": "2 Pd at 2.77 and 3.03 Å, 3 Al (1 at 3.02 and 2 at 3.29 Å) and 8 Sc at 3.04 to 3.11 Å", "Al2": "1 Pd at 2.75 Å, 8 Sc at 2.96 to 3.05 Å and 3 Al (1 at 3.02 and 2 at 3.29 Å) [anticuboctahedron]"}, "shortest_distances_of_other_pairs_Å": {"Pd–Pd": 3.29}, "lowest_mixture_of_other_formulas": [{"formula": "Sc11Pd4Al9", "space_group": "Cmmm", "share_of_atoms": 0.88, "formation_energy_eV_per_atom": -0.677, "structure_is_from": "Alexandria"}, {"formula": "Sc6Pd5Al7", "space_group": "P6_3/mcm", "share_of_atoms": 0.086, "formation_energy_eV_per_atom": -0.864, "structure_is_by_analogy": true}, {"formula": "Sc2Pd", "space_group": "Fd-3m", "share_of_atoms": 0.034, "formation_energy_eV_per_atom": -0.662, "structure_is_from": "the Materials Project"}], "energy_above_that_mixture_meV_per_atom": 3}, "structure": {"cell": {"a": 7.433, "b": 16.98, "c": 3.286}, "sites": [["Sc", "2a", 0, 0, 0], ["Sc", "4g", 0.1242, 0.4238, 0], ["Sc", "4g", 0.2411, 0.2176, 0], ["Pd", "4h", 0.0302, 0.3062, 0.5], ["Al", "4h", 0.0748, 0.8506, 0.5], ["Al", "4h", 0.2104, 0.5704, 0.5]], "relaxed_in": "r²SCAN", "before_relaxation": {"source": "a guess, made by putting other elements into another crystal's structure, and relaxing or resizing it with learned potentials", "space_group": "Pbam", "cell": {"a": 7.475, "b": 16.745, "c": 3.319}, "sites": [["Sc", "2a", 0, 0, 0], ["Sc", "4g", 0.1217, 0.4216, 0], ["Sc", "4g", 0.227, 0.2117, 0], ["Pd", "4h", 0.0214, 0.3043, 0.5], ["Al", "4h", 0.0904, 0.8491, 0.5], ["Al", "4h", 0.206, 0.5657, 0.5]]}}, "run_times": {"relaxation_and_ground_state": ["The learned potential PET-MAD, first guess at the structure, which DFT may not use (22 atoms): 13 s on 4 vCPUs (AMD EPYC).", "r²SCAN single point, 3 runs (22 atoms): from 22 s (96 k-points, light settings) to 43 s (20 k-points, spin-polarised) on 4 vCPUs (AMD EPYC), summing to 92 s.", "r²SCAN single point, 8 runs: from 15 s (22 atoms, 220 k-points) to 3.0 min (44 atoms, 48 k-points, spin-polarised, light settings) on 16 vCPUs (AMD EPYC), summing to 6.7 min.", "r²SCAN relaxation (22 atoms, 108 k-points, 5 steps): 23 s on 16 vCPUs (AMD EPYC).", "r²SCAN single point with band energies (22 atoms, 120 k-points, bands at 134 k-points): 32 s on 16 vCPUs (AMD EPYC).", "Together these used 2.2 vCPU-hours."]}}